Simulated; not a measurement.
{"step": "SiH4* + F* → SiH3* + HF*", "covered_by": "F*, 24 in the cell, or 17.7 a nm²", "face": "Mo₃Si(110)", "about": "Part of a network of reactions for the thermal atomic layer deposition of Mo3Si on itself. The slab was cut from the crystal at rev-vdW-DF2's lattice (a = 4.891 Å), and is 6.7 Å thick, with its lowest 44% of atoms held and Si outermost. In rev-vdW-DF2 it had the lowest surface energy of 15 endings of 5 low-index faces that aren't polar, each in its smallest cell, at chemical potentials midway between those of the film's equilibria with its two neighbouring solids. In rev-vdW-DF2's tests of this slab with Cl, CO and an adatom, a finer k-mesh than the energies' moved an energy of adsorption by up to 0.008 eV (0.5%), a wider cell (where the site was the same) by 0.005 eV (0.3%), and more held layers by 0.05 eV (3.1%), where the percentages are of those energies' mean size.", "method": "Plane-wave PAW DFT in our DFT code. rev-vdW-DF2 made the structures and vibrations, from starts that learned potentials proposed, and r²SCAN+rVV10, optB88-vdW and RPBE are single points on those structures. optB88-vdW is close kin to rev-vdW-DF2, so their agreement shows little. RPBE has no dispersion, so it binds large fragments too weakly, to the slab and to each other. A star marks what is adsorbed. Energies are electronic, with no zero-point energy unless they say so. PET-MAD ran with D3 dispersion. The slab is Mo48Si24, with its lowest 32 atoms held, in a cell of 1.35 nm² by 25 Å, with a dipole correction. Its k-mesh is 2×2 shifted for structures and 3×3 shifted for energies, which are extrapolated from a Gaussian smearing of 0.2 eV. Each energy had a search for lower electronic states. rev-vdW-DF2's also tested for a magnet, and the other methods have spin only where it found one. In a bond or a structure the slab's atoms are marked (s) and the layer's (l), and z is from the slab's highest atom under the layer alone. Atoms count as bonded within 1.22 times the sum of their covalent radii plus 0.1 Å, and hollows of different stacking aren't told apart. Wavenumbers are with the slab held still, so by the reduced mass the stretch of a bond to one of its atoms is too low, by up to about half where that atom is much the lighter. The layer is held still too, so the stretch of a heavy atom's bond to one of its light atoms can be several times too low. The layer's copies are spectators, and whatever the equation names is added to them. Every structure has that same count, which stay whole on the slab but are arranged anew, and its energy is taken against the layer alone, as its own search arranged it, which needn't be the lowest way. What is added can squeeze the spectators into the rest of a small cell, which can cost more than on a wide face at this coverage. Only a metal atom that is added, bare or in a complex, may bond to spectators, and not if one of its ligands is their like. Any other bond to one counts as another species, and so as another step. Whether such a layer would form, or last at a process's temperature, isn't tested here. Each reactant and product is at its lowest found, in a cell of its own with the whole layer. But SiH4* was sought by landing the free molecule, so a lower form may lie behind a barrier. A path may pass through such a form, and the values still count from the given one.", "the_layer_alone_in_rev-vdW-DF2": {"copies_by_their_bonds": {"F to 1 Mo and 1 Si": 16, "F to 1 Si": 8}, "it_rebuilds_the_face": "It moves atoms of the slab by up to about 0.9 Å."}, "search": "The learned potential PET-MAD began 18 scans and 40 guesses with the bonds half made, tried tops in 80 further arrangements of the spectators, and refined the lowest. DFT tried 2 of its lowest paths, and a lower one may exist. Moves between sites, of the spectators too, are taken to be faster than the step.", "known_errors": ["Against 15 barriers of small molecules on Ru, Rh, Ir and NiAl, derived from measurements (three are those of functionals that match molecular beams, one of them RPBE), the mean absolute error was 0.41 eV (46% of the mean size) in rev-vdW-DF2, 0.50 (55%) in r²SCAN+rVV10, 0.35 (39%) in optB88-vdW and 0.16 (18%) in RPBE. On average rev-vdW-DF2 put the 7 from the gas 0.56 eV (77%) too low, the 5 splittings on the surface 0.29 eV (31%) too low and the 3 recombinations 0.28 eV (22%) too high. In rev-vdW-DF2, 29 differences between them of over 0.2 eV (0.87 on average) were 58% off, and 86% had the right sign. So rev-vdW-DF2 missed our pass mark (0.2 eV and 25%, with differences under 50% off and 85% right in sign). RPBE met it. Trends between faces are barely tested. No measured case had a halogen, a precursor or a large ligand, or was on Mo or a silicide.", "That check is of clean faces. Among spectators only two values were checked, water's binding among O on Ru and CO's barrier to burning among O on Rh (with 0.44 of a layer, against the measured 0.5), and the mean absolute error was 0.18 eV (20% of the mean size) in rev-vdW-DF2, 0.33 (37%) in r²SCAN+rVV10, 0.18 (21%) in optB88-vdW and 0.27 (30%) in RPBE. These are too few for a pass.", "A lower arrangement may exist. A fragment that is no step's reactant has seldom had such a start.", "Of 161 random states and tops on covered faces, a search twice as long from another seed found one lower by over 0.1 eV for 29 (18%), by 1.12 eV at most, and only a higher one for 25. It found one for 1 of the 2 that had none.", "In 14 random cases with no spin in the narrower cells, VASP's r²SCAN+rVV10 gave the saddles' heights over their two ends within 0.008 eV of this program's on average (1.0% of their mean size), and 0.04 eV at worst."], "outcome": "On the lowest proposed path DFT couldn't converge this step's saddle, so the barrier is only an estimate, which may be too high or too low. The top is no stationary point: DFT relaxed it with its reacting coordinates held where PET-MAD's path was highest, and with springs on any other bond within the adsorbate that was about to part. Its distances from the slab were held too, as a first relaxation slid away from that point or was otherwise unsound. ", "top_above_the_reactants_eV": {"clean": {"rev-vdW-DF2": 1.66, "r²SCAN+rVV10": 1.83, "optB88-vdW": 1.72, "RPBE": 1.66}}, "top_above_the_products_eV": {"clean": {"rev-vdW-DF2": 0.49, "r²SCAN+rVV10": 0.68, "optB88-vdW": 0.42, "RPBE": 0.49}}, "reaction_energy_eV": {"covered": {"rev-vdW-DF2": 1.35, "r²SCAN+rVV10": 1.61, "optB88-vdW": 1.47, "RPBE": 1.48, "range": "0.26 eV, 18% of their mean size (0.26 eV without RPBE)", "signs": "agree"}, "clean": {"rev-vdW-DF2": 1.17, "r²SCAN+rVV10": 1.15, "optB88-vdW": 1.3, "RPBE": 1.16}}, "in_rev-vdW-DF2": {"apart": {"SiH4*": "it lies clear of the slab", "F*": "F to 1 Mo and 1 Si", "HF*": "it lies clear of the slab", "SiH3*": "Si to 1 Si"}, "at_the_top": {"bonds_to_the_slab_Å": "none, and the nearest contact is 2.56 Å", "own_bonds_Å": {"Si1–H2": 1.49, "Si1–H3": 1.49, "Si1–H4": 1.48, "H5–F6": 1.0}, "bader_charge_e": 0.07, "bader_charges_e": {"Si1": 2.06, "H2": -0.63, "H3": -0.62, "H4": -0.62, "H5": 0.58, "F6": -0.7}, "work_function_eV": {"the_layer_alone": 6.38, "with_it": 5.66}, "moment_of_the_cell_μB": 0.98, "wavenumbers_cm-1": "40 50 83 107 170 199 242 251 304 632 685 731 903 911 2157 2203 2225 2645", "to_the_nearest_spectators_Å": ["F6–F(l) 2.36", "F6–F(l) 2.39", "F6–F(l) 2.71"], "structure_Å": "Si1 0.00 0.00 3.81; H2 -0.92 -0.10 4.97; H3 0.91 -1.16 3.68; H4 0.68 1.32 3.71; H5 -1.27 -0.40 2.04; F6 -1.66 -0.91 1.27; F(l) -3.06 -2.54 0.30; F(l) -3.05 0.91 0.56; F(l) 0.66 -2.07 0.49"}}, "notes": ["SiH4* is bound differently on the clean face (Si to 2 Mo and 2 Si; H to 1 Mo (×2)), so the two faces' values are of unlike states.", "The two faces' tops are bound in unlike ways, so their difference includes a change of path."], "doubts": ["Some of these results are doubtful; see the notes after them."], "notes_on_the_results": {"doubts": ["SiH4*, with the layer, moves an atom of the slab by about 0.94 Å, so it doesn't simply lie on the face as that was cut.", "On PET-MAD 21 of 112 starts of SiH4* broke up, so it may split where it reaches the slab, as most of those starts put it in a ready hole in the layer. Its state is only the lowest that stayed whole.", "F*, with the layer, moves an atom of the slab by about 1.58 Å, so it doesn't simply lie on the face as that was cut.", "HF*, with the layer, moves an atom of the slab by about 0.94 Å, so it doesn't simply lie on the face as that was cut.", "SiH3*, with the layer, moves an atom of the slab by about 1.32 Å, so it doesn't simply lie on the face as that was cut.", "The top, with the layer, moves an atom of the slab by about 1.29 Å, so it doesn't simply lie on the face as that was cut."]}, "run_times": ["a search for a fragment's layers with the learned potential PET-MAD (104 atoms): 5,550 s on 16 vCPUs (AMD EPYC).", "anneals by molecular dynamics, and relaxations with a learned potential, and not DFT (96 atoms): 98 s on one shared H100.", "relaxations with a learned potential, and not DFT (96 atoms): 2 s on one shared H100.", "rev-vdW-DF2 relaxation of a slab in our DFT code, 5 runs (96 atoms): 118 to 164 s each on 16 vCPUs (AMD EPYC, Intel Xeon).", "rev-vdW-DF2 single point on a slab in our DFT code, with a search for lower electronic states, 4 runs (96 to 102 atoms): 72 to 1,064 s each on 16 vCPUs (AMD EPYC, Intel Xeon).", "a search for a fragment's poses with the learned potential PET-MAD (77 atoms): 244 s on 16 vCPUs (AMD EPYC).", "a search for a step's saddles with the learned potential PET-MAD, 2 runs (78 to 102 atoms): 2,019 to 3,793 s each on 16 vCPUs (AMD EPYC, Intel Xeon).", "a search for a fragment's poses among spectators with the learned potential PET-MAD (101 atoms): 1,141 s on 16 vCPUs (Intel Xeon).", "rev-vdW-DF2 search for a saddle and its ends in our DFT code, with the learned potential PET-MAD choosing the steps, 3 runs (102 atoms): 4,493 to 15,251 s each on 16 vCPUs (Intel Xeon).", "r²SCAN+rVV10 single point on a slab in our DFT code, with a search for lower electronic states (96 atoms): 349 s on 16 vCPUs (Intel Xeon).", "optB88-vdW single point on a slab in our DFT code, with a search for lower electronic states (96 atoms): 74 s on 16 vCPUs (Intel Xeon).", "RPBE single point on a slab in our DFT code, with a search for lower electronic states (96 atoms): 52 s on 16 vCPUs (AMD EPYC).", "rev-vdW-DF2 relaxation of a held top in our DFT code, with the learned potential PET-MAD choosing the steps, 3 runs (102 atoms): 130 to 337 s each on 16 vCPUs (AMD EPYC, Intel Xeon).", "r²SCAN+rVV10 single point on a slab in our DFT code, with a search for lower electronic states, 2 runs (102 atoms): 205 to 993 s each on 32 vCPUs (AMD EPYC, Intel Xeon).", "optB88-vdW single point on a slab in our DFT code, with a search for lower electronic states, 2 runs (102 atoms): 164 to 320 s each on 32 vCPUs (AMD EPYC, Intel Xeon).", "RPBE single point on a slab in our DFT code, with a search for lower electronic states, 2 runs (102 atoms): 113 to 275 s each on 32 vCPUs (AMD EPYC, Intel Xeon).", "rev-vdW-DF2 force constants of an adsorbate by finite differences in our DFT code, 2 runs (102 atoms): 573 to 1,454 s each on 16 vCPUs (AMD EPYC, Intel Xeon).", "rev-vdW-DF2 single point on a slab in our DFT code, with a search for lower electronic states (102 atoms): 200 s on 32 vCPUs (AMD EPYC)."]}